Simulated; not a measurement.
{"formula": "LaIrPdSi2", "space_group": "I-4m2", "property": "Mössbauer parameters", "of": {"nucleus": "193Ir"}, "method": {"name": "r²SCAN", "program": "dft", "known_error": "These runs use's own PAW data, which differ from the ground state's."}, "notes": ["Spin–orbit coupling is left out, which can move the gradients at and beside Ir. In our tests it moved some heavy elements' by next to nothing, and Bi's in Bi₂Se₃ by over half."], "structure": {"cell": {"a": 4.19, "c": 10.201}, "sites": [["La", "2a", 0, 0, 0], ["Ir", "2c", 0, 0.5, 0.25], ["Pd", "2d", 0, 0.5, 0.75], ["Si", "4e", 0, 0, 0.3751]], "relaxed_in": "r²SCAN", "starting_structure": "a calculated one from the Open Quantum Materials Database"}, "values": {"sites": {"Ir": {"isomer_shift_mm_per_s": 0.06, "quadrupole_splitting_mm_per_s": -2.3, "Vzz_1e21_V_per_m2": -14.9, "asymmetry": 0, "Vzz_axis": "along c"}}}, "ground_state": {"method": "r²SCAN", "program": "dft", "energy_above_hull_meV_per_atom": 72, "magnetic_order": "none"}, "notes_on_the_results": {"notes": ["The parameters are for atoms at rest. Velocities are for the γ ray of 73 keV. The splitting has the sign of eQVzz, for the ground level's tabulated quadrupole moment Q of +751 mb (Stone, IAEA, INDC(NDS)-0833, 2021).", "By Löwdin's projections in the DFT code, Ir's d orbitals hold 8.09 electrons, and dxy + dx²−y² − (dxz + dyz)/2 − dz² is −0.10, with z along the axis of Vzz. These counts move charge from anions to cations, so they compare only between sites with like neighbours, and to about 0.03 electron. A positive imbalance makes Vzz more positive, but uneven p orbitals, which aren't counted, often outweigh it.", "The isomer shift is against Ir metal, from the density at the nucleus by a straight line that is fitted to the measured shifts of 7 sites. So few sites make the known error itself unsure, and five of them are complex ions, which we calculated in salts of our own choice."]}, "run_times": {"this_property": ["r²SCAN single point with electric field gradients (5 atoms, 4,608 k-points): 81 s on 4 vCPUs (Intel Xeon).", "r²SCAN single point with electric field gradients on a coarser k-mesh as a check (5 atoms, 2,025 k-points): 41 s on 4 vCPUs (Intel Xeon).", "r²SCAN single point (5 atoms, 972 k-points): 14 s on 4 vCPUs (Intel Xeon).", "Together these used 9.1 vCPU-minutes."]}}